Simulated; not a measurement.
{"material": "amorphous Hf₀.₉Si₀.₁O₂ on Ge₇Sn", "family": "amorphous insulators on silicon, germanium and other cubic channels", "design": {"channel": "Ge7Sn", "host": "Hf", "guest": "Si", "share": 0.1, "nitrogen": 0}, "what": "one periodic stack of amorphous Hf₀.₉Si₀.₁O₂ and Ge₇Sn(001), with two interfaces", "formula": "Hf39Sn12Ge76O102Si4", "method": "A stack is periodic, with two abrupt interfaces on Ge₇Sn(001), and has no native oxide, interlayer, hydrogen or fixed charge. The insulator has just enough extra anions to take the electrons of the faces' cut bonds. The channel is an unstrained, ordered cell of eight atoms, and not a random alloy. The insulator was melted and quenched between the faces by the learned potential PET-MAD, with every mass set to 25 u, under restraints that keep the channel whole, its back bonds free of anions, the anions apart and the film unpolarised. Then r²SCAN relaxed it for up to about eight steps at one k-point, with the channel's inner planes held, and lined up the two sides by the potentials at their atoms. The insulator's edges are medians over 6 cells of the glass alone, which PET-MAD quenched and r²SCAN relaxed. They are from PBE0 with 1/ε∞ of exact exchange, in one snapshot of PET-MAD's zero-point and 300 K vibrations. The channel's edges are HSE06's at r²SCAN's lattice, with the valence edge raised as spin–orbit coupling raises r²SCAN's. The code is our DFT code, but for the channel's lattice and spin–orbit shift and the glass's ε∞, which are VASP's.", "check_against_measurements": {"summary": "This method failed its check, against internal photoemission from one group on 12 channels and photoemission from seven groups on silicon. Between channels, a change in the insulator's conduction edge over the channel's valence edge was 0.68 eV off (root mean square), where 0.5 was allowed and predicting no change gives 0.70. A change of insulator was 0.69 eV off for electrons, against 0.64, and 0.87 for holes, against 0.92. Without silica, both were about twice as far off as predicting no change. Against internal photoemission, the conduction edges of insulators other than silica lay 0.5 eV too low on silicon, on average, and 0.5 eV too high on germanium. Barriers for holes were 0.7 eV too high on average, and Al₂O₃'s and HfO₂'s on silicon 0.9 to 2.3 eV too high. Nine of the alloy channels weren't compared, SiGe among them. The channel's gap, which the barrier for electrons subtracts, is unchecked, as are the density, the permittivity and the bonds.", "properties": {}}, "caveats": ["The potential feels no long-range field, and it sets where the ions near the interface end up, and so the interface's dipole. Melting eight pairs again in r²SCAN moved their mean barriers by up to 0.7 eV, and the standard errors leave that out.", "A stack has a gap if r²SCAN gives it over 0.3 eV at its one k-point. The others are averaged in, and the mean is unsound if they are the majority.", "By our own rule, a cell is partly crystallised if its cations' strongest Bragg peak is over half a perfect crystal's. Glassy ones have 0.15 to 0.4 of it, and some lie between.", "The hybrid's gaps of these glasses can miss those of real films by about 2 eV either way. Silica's is 9.9 eV against a measured 8.9 (Afanas'ev and Stesmans, 2000)."], "caution": "Some of these results are doubtful; see the notes after them.", "this_stack": {"electron_barrier_ev": 3.052, "hole_barrier_ev": 3.407, "r2scan_gap_at_one_k_point_ev": 0.595}, "mean_of_all_stacks": {"electron_barrier_ev": 3.35, "hole_barrier_ev": 3.111, "percent_with_a_gap": 70.0}, "partly_crystallised": false, "strongest_bragg_peak_of_the_cations": 0.179, "mean_atom_of_the_channel_faces": {"bonds_to_insulator_anions": 2.062, "bonds_to_insulator_cations": 0.0, "bonds_along_the_face": 0.0, "share_with_under_four_bonds": 0.0}, "largest_force_left_ev_angstrom": 0.888, "quench_ps": 13.8, "structure_from_learned_potential": {"lattice_angstrom": [[11.592, 0.0, 0.0], [0.0, 11.592, 0.0], [0.0, 0.0, 32.752]], "sites_fractional": [["Ge", 0.9918, 0.956, 0.4424], ["Ge", 0.2683, 0.2482, 0.4432], ["Ge", 0.9951, 0.4517, 0.4485], ["Ge", 0.2495, 0.7755, 0.4493], ["Ge", 0.4835, 0.9563, 0.4489], ["Ge", 0.7575, 0.2682, 0.4414], ["Ge", 0.4782, 0.4458, 0.4476], ["Ge", 0.7665, 0.7699, 0.4484], ["Ge", 0.1317, 0.36, 0.4001], ["Sn", 0.3877, 0.1085, 0.3994], ["Ge", 0.13, 0.8663, 0.3951], ["Sn", 0.3715, 0.6175, 0.4091], ["Ge", 0.6173, 0.3665, 0.3965], ["Sn", 0.874, 0.1127, 0.4025], ["Ge", 0.6269, 0.8674, 0.4012], ["Sn", 0.8804, 0.6117, 0.4063], ["Ge", 0.0014, 0.2466, 0.3555], ["Ge", 0.2463, 0.9963, 0.3532], ["Ge", 0.9979, 0.7456, 0.355], ["Ge", 0.2458, 0.4963, 0.357], ["Ge", 0.5008, 0.2472, 0.3523], ["Ge", 0.7415, 0.9932, 0.3548], ["Ge", 0.4999, 0.7448, 0.3576], ["Ge", 0.7444, 0.4968, 0.3558], ["Ge", 0.125, 0.125, 0.3112], ["Ge", 0.375, 0.375, 0.3112], ["Ge", 0.125, 0.625, 0.3112], ["Ge", 0.375, 0.875, 0.3112], ["Ge", 0.625, 0.125, 0.3112], ["Ge", 0.875, 0.375, 0.3112], ["Ge", 0.625, 0.625, 0.3112], ["Ge", 0.875, 0.875, 0.3112], ["Ge", 0.0041, 0.9959, 0.2684], ["Ge", 0.2459, 0.2541, 0.2684], ["Ge", 0.0041, 0.4959, 0.2684], ["Ge", 0.2459, 0.7541, 0.2684], ["Ge", 0.5041, 0.9959, 0.2684], ["Ge", 0.7459, 0.2541, 0.2684], ["Ge", 0.5041, 0.4959, 0.2684], ["Ge", 0.7459, 0.7541, 0.2684], ["Ge", 0.125, 0.375, 0.2227], ["Sn", 0.375, 0.125, 0.2227], ["Ge", 0.125, 0.875, 0.2227], ["Sn", 0.375, 0.625, 0.2227], ["Ge", 0.625, 0.375, 0.2227], ["Sn", 0.875, 0.125, 0.2227], ["Ge", 0.625, 0.875, 0.2227], ["Sn", 0.875, 0.625, 0.2227], ["Ge", 0.0041, 0.2541, 0.177], ["Ge", 0.2459, 0.9959, 0.177], ["Ge", 0.0041, 0.7541, 0.177], ["Ge", 0.2459, 0.4959, 0.177], ["Ge", 0.5041, 0.2541, 0.177], ["Ge", 0.7459, 0.9959, 0.177], ["Ge", 0.5041, 0.7541, 0.177], ["Ge", 0.7459, 0.4959, 0.177], ["Ge", 0.125, 0.125, 0.1342], ["Ge", 0.375, 0.375, 0.1342], ["Ge", 0.125, 0.625, 0.1342], ["Ge", 0.375, 0.875, 0.1342], ["Ge", 0.625, 0.125, 0.1342], ["Ge", 0.875, 0.375, 0.1342], ["Ge", 0.625, 0.625, 0.1342], ["Ge", 0.875, 0.875, 0.1342], ["Ge", 0.9982, 0.9968, 0.0893], ["Ge", 0.2555, 0.2499, 0.0894], ["Ge", 0.006, 0.4944, 0.0894], ["Ge", 0.2558, 0.7503, 0.09], ["Ge", 0.5076, 0.9918, 0.089], ["Ge", 0.7549, 0.2474, 0.0897], ["Ge", 0.5079, 0.4924, 0.0914], ["Ge", 0.7534, 0.7514, 0.0908], ["Ge", 0.1277, 0.3673, 0.0448], ["Sn", 0.3929, 0.1303, 0.0398], ["Ge", 0.1392, 0.8852, 0.048], ["Sn", 0.382, 0.6128, 0.0424], ["Ge", 0.6399, 0.3798, 0.0472], ["Sn", 0.8577, 0.1068, 0.0374], ["Ge", 0.6373, 0.8716, 0.0441], ["Sn", 0.8951, 0.6396, 0.0427], ["Ge", 0.0179, 0.2306, 0.0005], ["Ge", 0.2223, 0.0326, 0.9999], ["Ge", 0.0629, 0.7407, 0.0011], ["Ge", 0.2356, 0.4975, 0.9946], ["Ge", 0.535, 0.2662, 0.9964], ["Ge", 0.675, 0.0253, 0.9844], ["Ge", 0.5335, 0.7289, 0.9997], ["Ge", 0.7419, 0.5229, 0.0023], ["O", 0.4155, 0.3787, 0.6594], ["Hf", 0.1936, 0.9686, 0.7145], ["Hf", 0.6735, 0.3638, 0.8441], ["O", 0.6174, 0.998, 0.7697], ["Hf", 0.0146, 0.8093, 0.5247], ["Hf", 0.9738, 0.7333, 0.9066], ["Hf", 0.6095, 0.2947, 0.7072], ["O", 0.7877, 0.9947, 0.6276], ["O", 0.1247, 0.3859, 0.6918], ["O", 0.789, 0.4566, 0.5467], ["O", 0.329, 0.3367, 0.8643], ["O", 0.4621, 0.7775, 0.9557], ["Si", 0.0665, 0.1527, 0.662], ["O", 0.8836, 0.4788, 0.6146], ["O", 0.0492, 0.9785, 0.4917], ["O", 0.9627, 0.7753, 0.6371], ["Hf", 0.4694, 0.2907, 0.6105], ["O", 0.1077, 0.1397, 0.7109], ["Si", 0.0379, 0.7908, 0.7626], ["O", 0.3231, 0.9058, 0.7575], ["O", 0.4608, 0.3673, 0.9661], ["Hf", 0.6684, 0.8359, 0.7571], ["Hf", 0.6223, 0.0479, 0.6394], ["Hf", 0.6978, 0.8262, 0.5518], ["O", 0.7374, 0.0297, 0.8572], ["O", 0.0959, 0.664, 0.8593], ["Hf", 0.9677, 0.4846, 0.5562], ["Hf", 0.3357, 0.4206, 0.8026], ["Hf", 0.9981, 0.9623, 0.8249], ["O", 0.6181, 0.7662, 0.8924], ["O", 0.7615, 0.8395, 0.7076], ["O", 0.7304, 0.225, 0.7446], ["O", 0.1423, 0.694, 0.7759], ["O", 0.2912, 0.3946, 0.743], ["O", 0.5975, 0.9507, 0.5783], ["O", 0.6902, 0.7752, 0.4947], ["Hf", 0.1592, 0.2206, 0.8544], ["O", 0.179, 0.5014, 0.8208], ["O", 0.904, 0.8387, 0.4664], ["O", 0.1519, 0.6235, 0.9854], ["O", 0.8614, 0.8654, 0.5573], ["O", 0.5222, 0.0002, 0.9815], ["Hf", 0.6673, 0.1429, 0.9001], ["Si", 0.0874, 0.6086, 0.8128], ["O", 0.7737, 0.4891, 0.8726], ["O", 0.989, 0.651, 0.5481], ["O", 0.8593, 0.3826, 0.4411], ["O", 0.4046, 0.8619, 0.8792], ["O", 0.6802, 0.6787, 0.577], ["Hf", 0.7343, 0.1082, 0.7975], ["O", 0.1615, 0.9101, 0.8348], ["O", 0.3977, 0.5702, 0.7821], ["Si", 0.1743, 0.2803, 0.5928], ["Hf", 0.9407, 0.9278, 0.6135], ["Hf", 0.4579, 0.0501, 0.7394], ["O", 0.8285, 0.3971, 0.7028], ["O", 0.9487, 0.7834, 0.7998], ["O", 0.9695, 0.576, 0.6852], ["O", 0.0533, 0.8035, 0.9526], ["O", 0.5266, 0.7331, 0.7476], ["Hf", 0.3233, 0.9288, 0.8284], ["Hf", 0.5711, 0.5523, 0.7705], ["O", 0.4976, 0.0806, 0.8991], ["Hf", 0.4722, 0.6925, 0.8639], ["O", 0.0746, 0.9218, 0.5665], ["Hf", 0.2848, 0.4721, 0.6828], ["O", 0.5131, 0.3999, 0.8094], ["O", 0.0041, 0.5507, 0.9156], ["O", 0.7779, 0.2759, 0.8945], ["O", 0.7318, 0.472, 0.7929], ["Hf", 0.9602, 0.4088, 0.6644], ["O", 0.6093, 0.188, 0.8368], ["O", 0.5431, 0.3127, 0.8893], ["O", 0.3639, 0.8696, 0.4657], ["O", 0.4145, 0.071, 0.8054], ["O", 0.5453, 0.0059, 0.4945], ["O", 0.9561, 0.2334, 0.657], ["O", 0.7181, 0.9921, 0.932], ["O", 0.9872, 0.757, 0.7192], ["O", 0.3231, 0.0676, 0.7031], ["O", 0.1221, 0.1339, 0.9786], ["O", 0.8011, 0.2711, 0.8153], ["O", 0.5574, 0.9959, 0.6904], ["O", 0.7175, 0.2516, 0.4925], ["O", 0.9632, 0.308, 0.9584], ["O", 0.1185, 0.1872, 0.5612], ["Hf", 0.4354, 0.1825, 0.8545], ["O", 0.9594, 0.5594, 0.8021], ["Hf", 0.645, 0.3642, 0.53], ["O", 0.5472, 0.5547, 0.9029], ["O", 0.9346, 0.8882, 0.8768], ["O", 0.6226, 0.2234, 0.6509], ["Hf", 0.429, 0.9366, 0.9348], ["O", 0.7859, 0.4843, 0.951], ["O", 0.1537, 0.762, 0.4908], ["O", 0.5625, 0.4631, 0.4922], ["O", 0.8285, 0.694, 0.8686], ["O", 0.0331, 0.1224, 0.842], ["O", 0.0518, 0.0157, 0.6517], ["O", 0.873, 0.0223, 0.7876], ["Hf", 0.4881, 0.0655, 0.5491], ["O", 0.3276, 0.0249, 0.5431], ["Hf", 0.3524, 0.725, 0.7537], ["O", 0.0736, 0.3596, 0.8815], ["O", 0.4902, 0.2141, 0.7361], ["Hf", 0.1495, 0.2857, 0.7426], ["O", 0.2562, 0.4613, 0.9402], ["O", 0.7218, 0.6102, 0.6585], ["O", 0.0824, 0.924, 0.7612], ["O", 0.0204, 0.4402, 0.5007], ["Hf", 0.8021, 0.6398, 0.8127], ["O", 0.341, 0.5696, 0.8766], ["O", 0.225, 0.2619, 0.7996], ["O", 0.5847, 0.455, 0.7218], ["Hf", 0.0901, 0.6951, 0.668], ["O", 0.5349, 0.2355, 0.5491], ["O", 0.3266, 0.6177, 0.7084], ["O", 0.0851, 0.3907, 0.5912], ["O", 0.594, 0.4165, 0.5918], ["O", 0.1994, 0.8164, 0.6894], ["O", 0.2807, 0.1042, 0.8677], ["O", 0.8195, 0.7491, 0.9363], ["Hf", 0.1619, 0.5112, 0.8887], ["Hf", 0.7558, 0.8674, 0.879], ["Hf", 0.1692, 0.0605, 0.5281], ["Hf", 0.4286, 0.4325, 0.9109], ["O", 0.172, 0.2108, 0.6367], ["O", 0.4744, 0.1123, 0.6108], ["O", 0.7422, 0.6559, 0.7522], ["O", 0.005, 0.3292, 0.7656], ["O", 0.6032, 0.6305, 0.8262], ["O", 0.7301, 0.8161, 0.8146], ["O", 0.6389, 0.625, 0.9778], ["O", 0.2051, 0.1627, 0.4808], ["O", 0.369, 0.3483, 0.4651], ["O", 0.3107, 0.3069, 0.5859], ["O", 0.3807, 0.764, 0.8151], ["O", 0.1863, 0.5717, 0.6458], ["Hf", 0.7181, 0.5352, 0.6049], ["Hf", 0.9014, 0.3946, 0.9128], ["Hf", 0.8397, 0.3571, 0.7625], ["O", 0.6426, 0.1841, 0.9655], ["Hf", 0.8244, 0.6834, 0.6977], ["Hf", 0.7118, 0.6187, 0.9137], ["O", 0.2764, 0.9687, 0.9552]]}, "structure_after_r2scan": {"lattice_angstrom": [[11.592, 0.0, 0.0], [0.0, 11.592, 0.0], [0.0, 0.0, 32.752]], "sites_fractional": [["Ge", 0.9854, 0.9632, 0.4393], ["Ge", 0.2636, 0.2539, 0.4428], ["Ge", 0.9894, 0.456, 0.4486], ["Ge", 0.2424, 0.7825, 0.4485], ["Ge", 0.4826, 0.9562, 0.4515], ["Ge", 0.7514, 0.2762, 0.4418], ["Ge", 0.4709, 0.4526, 0.445], ["Ge", 0.76, 0.7727, 0.4459], ["Ge", 0.1263, 0.363, 0.4004], ["Sn", 0.3869, 0.1118, 0.4024], ["Ge", 0.1268, 0.873, 0.3943], ["Sn", 0.3635, 0.6231, 0.4087], ["Ge", 0.6129, 0.3702, 0.3959], ["Sn", 0.8657, 0.12, 0.4024], ["Ge", 0.6222, 0.8703, 0.4004], ["Sn", 0.8799, 0.6165, 0.4065], ["Ge", 0.0004, 0.2475, 0.355], ["Ge", 0.2493, 0.999, 0.3531], ["Ge", 0.9987, 0.7473, 0.3543], ["Ge", 0.2433, 0.4964, 0.3562], ["Ge", 0.5001, 0.2457, 0.3522], ["Ge", 0.7392, 0.9946, 0.3541], ["Ge", 0.4969, 0.7455, 0.3567], ["Ge", 0.7452, 0.4982, 0.3556], ["Ge", 0.125, 0.125, 0.3112], ["Ge", 0.375, 0.375, 0.3112], ["Ge", 0.125, 0.625, 0.3112], ["Ge", 0.375, 0.875, 0.3112], ["Ge", 0.625, 0.125, 0.3112], ["Ge", 0.875, 0.375, 0.3112], ["Ge", 0.625, 0.625, 0.3112], ["Ge", 0.875, 0.875, 0.3112], ["Ge", 0.0041, 0.9959, 0.2684], ["Ge", 0.2459, 0.2541, 0.2684], ["Ge", 0.0041, 0.4959, 0.2684], ["Ge", 0.2459, 0.7541, 0.2684], ["Ge", 0.5041, 0.9959, 0.2684], ["Ge", 0.7459, 0.2541, 0.2684], ["Ge", 0.5041, 0.4959, 0.2684], ["Ge", 0.7459, 0.7541, 0.2684], ["Ge", 0.125, 0.375, 0.2227], ["Sn", 0.375, 0.125, 0.2227], ["Ge", 0.125, 0.875, 0.2227], ["Sn", 0.375, 0.625, 0.2227], ["Ge", 0.625, 0.375, 0.2227], ["Sn", 0.875, 0.125, 0.2227], ["Ge", 0.625, 0.875, 0.2227], ["Sn", 0.875, 0.625, 0.2227], ["Ge", 0.0041, 0.2541, 0.177], ["Ge", 0.2459, 0.9959, 0.177], ["Ge", 0.0041, 0.7541, 0.177], ["Ge", 0.2459, 0.4959, 0.177], ["Ge", 0.5041, 0.2541, 0.177], ["Ge", 0.7459, 0.9959, 0.177], ["Ge", 0.5041, 0.7541, 0.177], ["Ge", 0.7459, 0.4959, 0.177], ["Ge", 0.125, 0.125, 0.1342], ["Ge", 0.375, 0.375, 0.1342], ["Ge", 0.125, 0.625, 0.1342], ["Ge", 0.375, 0.875, 0.1342], ["Ge", 0.625, 0.125, 0.1342], ["Ge", 0.875, 0.375, 0.1342], ["Ge", 0.625, 0.625, 0.1342], ["Ge", 0.875, 0.875, 0.1342], ["Ge", 0.9963, 0.9964, 0.089], ["Ge", 0.256, 0.2503, 0.0899], ["Ge", 0.0057, 0.4958, 0.0899], ["Ge", 0.2549, 0.7505, 0.0902], ["Ge", 0.506, 0.9931, 0.0889], ["Ge", 0.7544, 0.2483, 0.0899], ["Ge", 0.5063, 0.4933, 0.0915], ["Ge", 0.7507, 0.7547, 0.0908], ["Ge", 0.1292, 0.369, 0.0461], ["Sn", 0.3932, 0.1329, 0.0394], ["Ge", 0.1391, 0.8862, 0.0482], ["Sn", 0.3815, 0.6142, 0.0418], ["Ge", 0.639, 0.3815, 0.0475], ["Sn", 0.8569, 0.1099, 0.0365], ["Ge", 0.6335, 0.8736, 0.0434], ["Sn", 0.8931, 0.6418, 0.0432], ["Ge", 0.0207, 0.2327, 0.0034], ["Ge", 0.2247, 0.0326, 0.0003], ["Ge", 0.0593, 0.7433, 0.0019], ["Ge", 0.2337, 0.4995, 0.996], ["Ge", 0.5363, 0.2674, 0.9965], ["Ge", 0.6759, 0.0234, 0.9858], ["Ge", 0.5315, 0.7306, 0.9999], ["Ge", 0.7408, 0.5261, 0.0036], ["O", 0.3939, 0.4093, 0.6525], ["Hf", 0.1936, 0.9814, 0.7194], ["Hf", 0.6788, 0.3682, 0.8427], ["O", 0.63, 0.009, 0.7672], ["Hf", 0.001, 0.8177, 0.5205], ["Hf", 0.9723, 0.7272, 0.9067], ["Hf", 0.6659, 0.3074, 0.7054], ["O", 0.7665, 0.989, 0.6263], ["O", 0.1268, 0.3877, 0.6891], ["O", 0.7742, 0.4777, 0.545], ["O", 0.3325, 0.3391, 0.8634], ["O", 0.4624, 0.7813, 0.9558], ["Si", 0.0443, 0.1588, 0.657], ["O", 0.8673, 0.4934, 0.6139], ["O", 0.0415, 0.9876, 0.4888], ["O", 0.9478, 0.7819, 0.6418], ["Hf", 0.4451, 0.3178, 0.6051], ["O", 0.0926, 0.1295, 0.7038], ["Si", 0.0403, 0.7901, 0.7644], ["O", 0.323, 0.9061, 0.7564], ["O", 0.4617, 0.3653, 0.9649], ["Hf", 0.6708, 0.8426, 0.7551], ["Hf", 0.6109, 0.0607, 0.6386], ["Hf", 0.6738, 0.8487, 0.5465], ["O", 0.7427, 0.0313, 0.858], ["O", 0.0881, 0.654, 0.8577], ["Hf", 0.9503, 0.4977, 0.5554], ["Hf", 0.3412, 0.4224, 0.7985], ["Hf", 0.0066, 0.9638, 0.8276], ["O", 0.6204, 0.7672, 0.8921], ["O", 0.7671, 0.8528, 0.7073], ["O", 0.7695, 0.2294, 0.747], ["O", 0.1418, 0.6945, 0.7781], ["O", 0.2965, 0.4, 0.7387], ["O", 0.5791, 0.9722, 0.5795], ["O", 0.6816, 0.7791, 0.4915], ["Hf", 0.1695, 0.2271, 0.8503], ["O", 0.1838, 0.4971, 0.8192], ["O", 0.8964, 0.8463, 0.463], ["O", 0.1431, 0.6203, 0.9894], ["O", 0.8398, 0.8781, 0.5521], ["O", 0.5225, 0.002, 0.9808], ["Hf", 0.674, 0.1431, 0.901], ["Si", 0.0883, 0.5997, 0.8112], ["O", 0.7718, 0.4828, 0.8765], ["O", 0.9716, 0.6627, 0.5465], ["O", 0.851, 0.392, 0.4417], ["O", 0.4108, 0.8654, 0.8781], ["O", 0.6638, 0.7049, 0.5756], ["Hf", 0.7483, 0.116, 0.7969], ["O", 0.17, 0.9095, 0.8359], ["O", 0.4038, 0.5698, 0.7751], ["Si", 0.1526, 0.2906, 0.591], ["Hf", 0.9168, 0.9248, 0.6094], ["Hf", 0.472, 0.0782, 0.7403], ["O", 0.8377, 0.4056, 0.7066], ["O", 0.9458, 0.7781, 0.7998], ["O", 0.9728, 0.5863, 0.6837], ["O", 0.0524, 0.7993, 0.9524], ["O", 0.5304, 0.7365, 0.744], ["Hf", 0.3306, 0.9321, 0.8274], ["Hf", 0.5812, 0.5536, 0.7671], ["O", 0.5012, 0.0862, 0.8987], ["Hf", 0.4758, 0.6944, 0.8633], ["O", 0.0584, 0.9244, 0.5631], ["Hf", 0.2686, 0.4906, 0.6811], ["O", 0.5174, 0.4024, 0.8078], ["O", 0.0079, 0.5485, 0.9171], ["O", 0.7879, 0.2701, 0.8973], ["O", 0.7384, 0.4781, 0.7927], ["Hf", 0.9627, 0.4235, 0.6605], ["O", 0.6209, 0.1925, 0.8363], ["O", 0.5479, 0.3183, 0.8878], ["O", 0.3567, 0.8752, 0.4659], ["O", 0.4288, 0.0725, 0.8045], ["O", 0.5409, 0.9927, 0.5005], ["O", 0.9419, 0.2509, 0.6573], ["O", 0.7198, 0.9914, 0.9332], ["O", 0.9969, 0.7614, 0.7201], ["O", 0.3051, 0.1161, 0.7216], ["O", 0.1229, 0.1346, 0.9813], ["O", 0.8166, 0.282, 0.8175], ["O", 0.5362, 0.0057, 0.6885], ["O", 0.7093, 0.2628, 0.4933], ["O", 0.9692, 0.3121, 0.961], ["O", 0.0957, 0.2018, 0.5584], ["Hf", 0.445, 0.1874, 0.8533], ["O", 0.9615, 0.5472, 0.7979], ["Hf", 0.6326, 0.3786, 0.5281], ["O", 0.5461, 0.5585, 0.9033], ["O", 0.9366, 0.8838, 0.8767], ["O", 0.6437, 0.2274, 0.6524], ["Hf", 0.431, 0.9409, 0.9343], ["O", 0.7892, 0.4864, 0.9532], ["O", 0.1437, 0.7674, 0.4893], ["O", 0.5541, 0.4761, 0.4898], ["O", 0.8264, 0.689, 0.8675], ["O", 0.0452, 0.1218, 0.8438], ["O", 0.0119, 0.0377, 0.6372], ["O", 0.8832, 0.0238, 0.7905], ["Hf", 0.4715, 0.084, 0.5499], ["O", 0.3115, 0.0416, 0.5449], ["Hf", 0.3598, 0.73, 0.7535], ["O", 0.0792, 0.3587, 0.8811], ["O", 0.5373, 0.2268, 0.7348], ["Hf", 0.1758, 0.2699, 0.7352], ["O", 0.2577, 0.4681, 0.9413], ["O", 0.7173, 0.627, 0.6564], ["O", 0.0844, 0.9241, 0.7638], ["O", 0.0097, 0.446, 0.5016], ["Hf", 0.8056, 0.65, 0.8093], ["O", 0.3423, 0.571, 0.8756], ["O", 0.2416, 0.2619, 0.7956], ["O", 0.5963, 0.4577, 0.7186], ["Hf", 0.0982, 0.7126, 0.669], ["O", 0.5133, 0.2548, 0.5449], ["O", 0.2715, 0.647, 0.7096], ["O", 0.0619, 0.4001, 0.595], ["O", 0.5797, 0.4357, 0.5894], ["O", 0.1869, 0.8631, 0.6788], ["O", 0.2885, 0.1081, 0.8638], ["O", 0.8206, 0.7464, 0.9358], ["Hf", 0.1638, 0.5095, 0.8886], ["Hf", 0.7576, 0.8685, 0.8786], ["Hf", 0.1529, 0.0719, 0.5276], ["Hf", 0.4302, 0.4343, 0.9101], ["O", 0.156, 0.2161, 0.6337], ["O", 0.4658, 0.144, 0.6109], ["O", 0.7466, 0.6653, 0.7495], ["O", 0.0324, 0.3096, 0.7636], ["O", 0.6036, 0.6337, 0.8243], ["O", 0.7299, 0.8212, 0.8137], ["O", 0.639, 0.6277, 0.9787], ["O", 0.1967, 0.1732, 0.4812], ["O", 0.3641, 0.3553, 0.4643], ["O", 0.2866, 0.3234, 0.5816], ["O", 0.3831, 0.7644, 0.8142], ["O", 0.1763, 0.585, 0.6411], ["Hf", 0.7037, 0.5575, 0.6018], ["Hf", 0.9042, 0.3928, 0.915], ["Hf", 0.8743, 0.367, 0.7668], ["O", 0.6444, 0.1842, 0.967], ["Hf", 0.831, 0.6998, 0.6916], ["Hf", 0.7116, 0.6175, 0.9138], ["O", 0.2785, 0.973, 0.9546]]}, "definitions": "The barrier for holes is the channel's valence edge less the insulator's, and that for electrons is the insulator's conduction edge less the channel's. By our own rule, the glass's valence edge passes over one filled level for every 20 anions, which in oxides usually puts it 0.2 to 0.7 eV under the highest, and with nitrogen can put it further. Its conduction edge passes over up to as many empty levels that are spread over fewer than ten atoms.", "notes_on_the_results": {"caveats": ["The channel has next to no gap in this calculation, and any that the real one has would lower the barrier for electrons."]}, "run_times": ["r²SCAN and HSE06 on the channel's crystal in our DFT code (8 atoms): 55 s on 16 vCPUs (Intel Xeon).", "melt, quench and vibrations of the glass with PET-MAD, 6 runs (99 atoms): 1,576 to 2,757 s each on 4 vCPUs (AMD EPYC).", "r²SCAN relaxation of the glass in our DFT code, 6 runs (99 atoms): 158 to 299 s each on 16 vCPUs (AMD EPYC, Intel Xeon).", "levels of the glass in our DFT code, once with HSE06 and twice with dielectric-dependent PBE0, 6 runs (99 atoms): 419 to 753 s each on 16 vCPUs (AMD EPYC, Intel Xeon).", "melt and quench of the insulator on the channel with PET-MAD, 10 runs (233 atoms): 817 to 1,363 s each on 16 vCPUs (AMD EPYC, Intel Xeon).", "r²SCAN relaxation of the stack in our DFT code, 10 runs (233 atoms): 381 to 1,244 s each on 16 vCPUs (AMD EPYC, Intel Xeon)."]}